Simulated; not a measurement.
{"material": "PdAl", "space_group": "Pm-3m (221)", "method": "Plane-wave PAW DFT in our DFT code, on a perfect, fully ordered crystal, which may really be disordered, or stable only at another pressure or temperature. The main method, r²SCAN, relaxed it at 0 K within its space group, and searched its primitive cell for a lower electronic or magnetic state. Its Fermi surface is in r²SCAN, PBEsol, LAK (the meta-GGA of Lebeda, Aschebrock and Kümmel), HSE06 and r²SCAN with spin–orbit coupling, all from that structure and any moments, with no further search. Spin–orbit coupling is left out unless it's named. The interpolated bands were cut into sheets at a row of energies, for a thermal mean at 295 K, and Chambers's formula was summed over the electrons' semiclassical orbits on them, without magnetic breakdown. Except in any section on phonons, the scattering isn't calculated. Every state is assumed to have either the same mean free path λ or the same relaxation time, whose size then cancels from the weak-field Hall coefficient.", "definitions": "The Hall tensor R is that of E = (R B) × J, and is negative for electrons. Its mean is a third of its trace. The Hall density is 1/|eR|, from that mean, and counts the carriers only for a single round pocket. ρλ is the resistivity times an equal path, and its mean is that of the mean conductivity. The Hall mobility is the size of the mean R over the mean resistivity, so in an anisotropic metal it mixes directions. It's left out where the anisotropy is extreme, or puts it above the mobility for every choice of axes. The ballistic conductance is per area of the named plane. x lies along a, y in the plane of a and b, and z at right angles to both.", "tests": "Our tests, as shares of a Hall tensor's largest component (or of 0.5e-10 m³/C, if that is more), for assumed scattering: in the main method, finer meshes and sheets moved about 4,000 metals' tensors at 0 K by a median 0.3%, about one in 100 by over 10%, and the worst by 56%. Our own sum over the triangles stands in for the orbits where the usual sheets failed, where ρλ differs over tenfold between directions, or where the tensors at 0 and 295 K lie very far apart. In PBEsol, VASP with BoltzTraP2 repeated 131 cells of up to 8 atoms within a median 2.5% for equal paths and 5% for equal times, though a tenth were over about 20% off, and the worst 73%. The finer settings moved the mean transverse magnetoresistance at 100 T nm by a median 0.3% of itself and up to 20%, where it's over 0.001%. HSE06's k-mesh is twice as coarse as the others', and neither it nor the phonons' meshes were tested.", "lab_check": "Our Hall coefficients missed their lab check, which was fixed beforehand for equal paths. In 15 nonmagnetic compounds at room temperature, two of them silicides and none an aluminide, the main method's differed from the measured ones by a median 59%, with one sign wrong, and 5 of 14 elements' signs were wrong too. For equal times the compounds' differed by 57%, with no sign wrong. With the phonons' own scattering they differed by 39%, with no sign wrong, in the 14 that gave a value. Most of the measurements are of films or were read off figures, and three doubtful ones were left out. Other studies of three of our worst misses, which we looked for only afterwards, differ from those used by up to tenfold and lie nearer to ours, so these figures may overstate our errors up to twofold.", "series": ["The Al–Pd system: Hall coefficients", "Crystals in Pm-3m with 1 Al and 1 X in the primitive cell: Hall coefficients", "Crystals in Pm-3m with 1 Pd and 1 X in the primitive cell: Hall coefficients"], "with_the_phonons'_scattering": {"method": "The linearised Boltzmann equation was solved at 295 K, at each functional's own 0 K lattice and without spin–orbit coupling, with harmonic phonons and their couplings from density-functional perturbation theory. It leaves out thermal expansion, anharmonicity, defects and all other scattering. The mean free path is ρλ over the resistivity, averaged over three axes.", "doubts": ["Some of these results are doubtful; see the notes after them."], "by_method": {"r²SCAN": {"Hall_coefficient_1e-10_m3_C": 0.241, "resistivity_uohm_cm": 7.24, "mean_free_path_nm": 11.2, "Hall_mobility_cm2_V_s": 3.3, "cell_lengths_A": [3.052, 3.052, 3.052]}, "PBEsol": {"Hall_coefficient_1e-10_m3_C": 0.211, "resistivity_uohm_cm": 7.68, "mean_free_path_nm": 10.4, "Hall_mobility_cm2_V_s": 2.7, "cell_lengths_A": [3.043, 3.043, 3.043]}, "RPBE": {"Hall_coefficient_1e-10_m3_C": 0.27, "resistivity_uohm_cm": 8.38, "mean_free_path_nm": 9.88, "Hall_mobility_cm2_V_s": 3.2, "cell_lengths_A": [3.098, 3.098, 3.098]}}, "the_resistivity's_lab_check": "This method missed its lab check. At room temperature the main method differed from the measured phonon-limited resistivities of 10 compounds by a factor of 1.6 on average (7 too low). Studies of one compound can differ by 70%. It differed from 16 less certain values, most of which include defects' resistance, by a factor of 1.9 on average (15 too low).", "notes_on_the_results": {"doubts": ["In PBEsol the program puts the Hall tensor's numerical error at over 5%."]}}, "Hall_coefficient_at_295_K_for_assumed_scattering_1e-10_m3_C": {"r²SCAN": {"equal_mean_free_paths": 0.66, "equal_relaxation_times": 0.46}, "PBEsol": {"equal_mean_free_paths": 0.645, "equal_relaxation_times": 0.443}, "LAK": {"equal_mean_free_paths": 0.672, "equal_relaxation_times": 0.475}, "HSE06": {"equal_mean_free_paths": 0.655, "equal_relaxation_times": 0.448}, "r²SCAN with spin–orbit coupling": {"equal_mean_free_paths": 0.649, "equal_relaxation_times": 0.459}}, "its_mean_for_equal_paths": {"sign": "All 5 methods with a value have it positive, though they share that assumption.", "range_across_methods_1e-10_m3_C": 0.027, "as_percent_of_their_mean_size": 4.1}, "from_that_mean": {"r²SCAN": {"sign": "as of holes", "Hall_density_1e22_per_cm3": 9.46, "Hall_density_per_atom": 1.35, "Hall_mobility_for_each_nm_of_path_cm2_V_s": 0.813}, "PBEsol": {"sign": "as of holes", "Hall_density_1e22_per_cm3": 9.68, "Hall_density_per_atom": 1.38, "Hall_mobility_for_each_nm_of_path_cm2_V_s": 0.799}, "LAK": {"sign": "as of holes", "Hall_density_1e22_per_cm3": 9.28, "Hall_density_per_atom": 1.32, "Hall_mobility_for_each_nm_of_path_cm2_V_s": 0.828}, "HSE06": {"sign": "as of holes", "Hall_density_1e22_per_cm3": 9.52, "Hall_density_per_atom": 1.35, "Hall_mobility_for_each_nm_of_path_cm2_V_s": 0.809}, "r²SCAN with spin–orbit coupling": {"sign": "as of holes", "Hall_density_1e22_per_cm3": 9.62, "Hall_density_per_atom": 1.37, "Hall_mobility_for_each_nm_of_path_cm2_V_s": 0.795}}, "by_band_in_r²SCAN_for_equal_paths": {"about": "The bands near the Fermi level, upwards in energy, but for those with next to no part. Two that a screw axis sticks together on a face of the zone count as one.", "bands": [{"percent_of_the_conductivity": 11.8, "part_of_the_mean_Hall_coefficient_1e-10_m3_C": 0.356}, {"percent_of_the_conductivity": 88.2, "part_of_the_mean_Hall_coefficient_1e-10_m3_C": 0.304}]}, "magnetoresistance": {"about": "The rise of the resistivity in a field, in % and to no finer than 0.001, for equal paths. It depends only on the field times the path. A mean is over fields and currents along x, y and z. These values have no lab check.", "transverse_mean": {"r²SCAN": {"100 T nm": 0.61, "1000 T nm": 14.0}, "PBEsol": {"100 T nm": 0.65, "1000 T nm": 14.0}, "LAK": {"100 T nm": 0.67, "1000 T nm": 14.0}, "HSE06": {"100 T nm": 0.65, "1000 T nm": 14.0}, "r²SCAN with spin–orbit coupling": {"100 T nm": 0.5, "1000 T nm": 13.0}}, "longitudinal_mean": {"r²SCAN": {"100 T nm": 0.13, "1000 T nm": 5.4}, "PBEsol": {"100 T nm": 0.13, "1000 T nm": 5.3}, "LAK": {"100 T nm": 0.12, "1000 T nm": 5.5}, "HSE06": {"100 T nm": 0.12, "1000 T nm": 5.5}, "r²SCAN with spin–orbit coupling": {"100 T nm": 0.13, "1000 T nm": 5.7}}}, "Fermi_surface": {"r²SCAN": {"rho_lambda_1e-16_ohm_m2": 8.11, "mean_speed_1e5_m_s": 11.4, "ballistic_conductance_1e15_S_m2": {"(001)": 0.905, "(110)": 0.921, "(111)": 0.955}}, "PBEsol": {"rho_lambda_1e-16_ohm_m2": 8.07, "mean_speed_1e5_m_s": 10.7, "ballistic_conductance_1e15_S_m2": {"(001)": 0.911, "(110)": 0.928, "(111)": 0.961}}, "LAK": {"rho_lambda_1e-16_ohm_m2": 8.12, "mean_speed_1e5_m_s": 11.4, "ballistic_conductance_1e15_S_m2": {"(001)": 0.905, "(110)": 0.92, "(111)": 0.951}}, "HSE06": {"rho_lambda_1e-16_ohm_m2": 8.1, "mean_speed_1e5_m_s": 13.1, "ballistic_conductance_1e15_S_m2": {"(001)": 0.906, "(110)": 0.921, "(111)": 0.956}}, "r²SCAN with spin–orbit coupling": {"rho_lambda_1e-16_ohm_m2": 8.16, "mean_speed_1e5_m_s": 11.3, "ballistic_conductance_1e15_S_m2": {"(001)": 0.897, "(110)": 0.916, "(111)": 0.951}}}, "at_0_K": {"Hall_coefficient_1e-10_m3_C": {"r²SCAN": {"equal_mean_free_paths": 0.66, "equal_relaxation_times": 0.46}}, "largest_change_of_a_component_with_finer_meshes_and_sheets_in_r²SCAN": {"equal_mean_free_paths": {"1e-10_m3_C": 0.001, "percent_of_the_largest_component": 0.2}, "equal_relaxation_times": {"1e-10_m3_C": 0.001, "percent_of_the_largest_component": 0.3}}}, "copper_calculated_likewise": {"Hall_coefficient_at_295_K_1e-10_m3_C": {"with_the_phonons'_scattering": {"r²SCAN": -0.399, "PBEsol": -0.389, "RPBE": -0.477}, "equal_mean_free_paths": {"r²SCAN": -0.357, "PBEsol": -0.358, "LAK": -0.35, "HSE06": -0.375}, "equal_relaxation_times": {"r²SCAN": -0.452, "PBEsol": -0.453, "LAK": -0.444, "HSE06": -0.472}}, "transverse_magnetoresistance_at_100_T_nm_percent": {"r²SCAN": 0.027, "PBEsol": 0.027, "LAK": 0.027, "HSE06": 0.028}}, "structure_in_r²SCAN": {"conventional_cell": {"lengths_A": [3.052, 3.052, 3.052], "angles_deg": [90.0, 90.0, 90.0]}, "primitive_vectors_A": [[3.052, 0.0, 0.0], [0.0, 3.052, 0.0], [0.0, 0.0, 3.052]], "fractional_sites": [["Pd", 0.0, 0.0, 0.0], ["Al", 0.5, 0.5, 0.5]]}, "run_times": ["r²SCAN relaxation of the crystal, with a search for lower electronic states, in our DFT code (2 atoms): 22 s on 32 vCPUs (Intel Xeon).", "r²SCAN Fermi sheets at 295 K, with their orbits in a magnetic field, in our DFT code (2 atoms): 37 s on 16 vCPUs (AMD EPYC).", "r²SCAN Fermi sheets at 0 K, with their orbits in a magnetic field, in our DFT code, 2 runs (2 atoms): 15 to 18 s each on 16 vCPUs (AMD EPYC 9755, Intel Xeon).", "PBEsol Fermi sheets at 295 K, with their orbits in a magnetic field, in our DFT code (2 atoms): 78 s on 16 vCPUs (AMD EPYC 9755).", "LAK Fermi sheets at 295 K, with their orbits in a magnetic field, in our DFT code (2 atoms): 46 s on 16 vCPUs (Intel Xeon).", "HSE06 Fermi sheets at 295 K, with their orbits in a magnetic field, in our DFT code (2 atoms): 59 s on 16 vCPUs (Intel Xeon).", "r²SCAN with spin–orbit coupling Fermi sheets at 295 K, with their orbits in a magnetic field, in our DFT code (2 atoms): 83 s on 16 vCPUs (AMD EPYC 9755).", "r²SCAN phonons and their Hall coefficient, in our DFT code (2 atoms): 527 s on 32 vCPUs (AMD EPYC 9755).", "PBEsol relaxation of the crystal, with a search for lower electronic states, in our DFT code (2 atoms): 29 s on 32 vCPUs (AMD EPYC).", "PBEsol phonons and their Hall coefficient, in our DFT code (2 atoms): 202 s on 32 vCPUs (AMD EPYC).", "RPBE relaxation of the crystal, with a search for lower electronic states, in our DFT code (2 atoms): 11 s on 32 vCPUs (AMD EPYC).", "RPBE phonons and their Hall coefficient, in our DFT code (2 atoms): 1,194 s on 32 vCPUs (Intel Xeon)."]}